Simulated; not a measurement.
{"formula": "Na2TiOS2", "space_group": "P2_1/c", "property": "lattice thermal conductivity", "of": {"temperature_K": 300}, "method": {"name": "the phonons' Boltzmann equation with three-phonon, four-phonon and isotope scattering, and wave-like tunnelling between branches, on forces from r²SCAN", "program": "The DFT code, phono3py 4.13 and FourPhonon 1.3, with our own scripts for the force constants", "known_error": "In our test of r²SCAN near 300 K on 44 crystals that are bonded in three dimensions, it lay typically 13% above single crystals' measured values and 50% above polycrystals', and one in ten was off by a factor of 2."}, "notes": ["The crystal is taken as perfectly ordered, and any mixing of its elements on one kind of site, as in a solid solution, would usually lower the conductivity, and greatly if their masses differ widely.", "The conductivity is a mean over directions, for the perfect lattice as it is at 0 K, whether or not that survives to this temperature.", "The force constants were fitted to the forces in 70 randomly displaced supercells, with Born charges found by perturbation theory with r²SCAN.", "The strongest bonds set the cubic forces' share, which says little of a loosely held atom.", "The carriers' medians are weighted by the heat that each mode carries, and that of the free path needn't be the product of the other two. These medians follow whichever modes still carry the heat, so more scattering can raise them.", "The carriers' speed along a direction is only its part that way, and the figures that name no direction are of the mean.", "Branches are counted from the lowest at each wavevector.", "The phonons' mesh has 189 wavevectors, and a listed mode's share of the heat is that of all its equivalent wavevectors together. The modes nearest Γ also stand for the longer waves that the mesh misses, so their shares, and those of the lowest frequencies, depend on the mesh. The four-phonon rates are sampled at random, so the lifetime and share of a mode that is scattered mostly that way can be far off.", "Tunnelling between branches is in the conductivity, and is left out of the shares of the heat and of the medians.", "An element's sites are numbered in the order in which the structure lists them.", "Wavevectors q are in the reciprocal axes of the conventional cell.", "The remaining notes are on the crystal's structure and ground state.", "The gap in r²SCAN is typically 20 to 30% too narrow, by our tests."], "structure": {"cell": {"a": 6.862, "b": 13.588, "c": 5.739, "beta": 113.26}, "sites": [["Na", "4e", 0.1041, 0.1384, 0.0448], ["Na", "4e", 0.2866, 0.5573, 0.1483], ["Ti", "4e", 0.4776, 0.1835, 0.6592], ["O", "4e", 0.4819, 0.7074, 0.1366], ["S", "4e", 0.1372, 0.1434, 0.5574], ["S", "4e", 0.3088, 0.5583, 0.6486]], "relaxed_in": "r²SCAN", "starting_structure": "a calculated one from the Materials Project"}, "values": {"conductivity_W_per_m_K": 2.2, "conductivity_by_axis_W_per_m_K": {"a": 1.7, "b": 1.7, "c": 3.5}, "principal_conductivities_W_per_m_K": [1.4, 1.7, 3.5], "isotopically_pure_conductivity_W_per_m_K": 2.2, "conductivity_in_100_nm_grains_W_per_m_K": 1.7, "conductivity_by_axis_within_one_100_nm_grain_W_per_m_K": {"a": 1.3, "b": 1.2, "c": 2.9}, "frequency_below_which_heat_is_carried_in_100_nm_grains_cm-1": {"50%": 65, "90%": 549}, "percent_of_heat_by_the_lowest_three_branches_in_100_nm_grains": 45, "lattice_thermal_diffusivity_mm2_per_s": 1.2, "isochoric_heat_capacity_MJ_per_m3_K": 1.76, "heat_carriers": {"median_free_path_nm": 12, "median_speed_km_per_s": 2.5, "median_lifetime_ps": 4.7, "percent_of_heat_capacity_that_carries_half_the_heat": 1.2}, "heat_carriers_along_the_best_direction": {"median_speed_km_per_s": 2.2, "median_lifetime_ps": 3.1, "percent_of_heat_capacity_that_carries_half_the_heat": 1.4}, "heat_carriers_along_the_worst_direction": {"median_speed_km_per_s": 1.7, "median_lifetime_ps": 8.3, "percent_of_heat_capacity_that_carries_half_the_heat": 0.27}, "frequency_below_which_heat_is_carried_cm-1": {"50%": 53, "90%": 480}, "percent_of_heat_by_frequency_cm-1": {"0 to 100": 75, "100 to 200": 11, "200 to 300": 2, "300 to 400": 0, "400 to 500": 3, "500 to 600": 1, "600 to 700": 5, "over 700": 3}, "percent_of_heat_by_branch": {"1": 21, "2": 26, "3": 10, "4": 4, "5": 7, "6": 2, "7 to 72": 30}, "modes_that_carry_the_most_heat": [{"branch": 2, "at": "q = (0, 1/3, 0)", "equivalent_wavevectors": 2, "frequency_cm-1": 24, "speed_km_per_s": 2.8, "lifetime_ps": 87, "percent_of_heat": 7.4}, {"branch": 1, "at": "q = (1/7, 0, 0)", "equivalent_wavevectors": 2, "frequency_cm-1": 18, "speed_km_per_s": 2.3, "lifetime_ps": 120, "percent_of_heat": 5.2}, {"branch": 2, "at": "q = (1/7, 0, −1/9)", "equivalent_wavevectors": 2, "frequency_cm-1": 23, "speed_km_per_s": 2.9, "lifetime_ps": 44, "percent_of_heat": 3.0}, {"branch": 2, "at": "q = (1/7, 1/3, 0)", "equivalent_wavevectors": 4, "frequency_cm-1": 30, "speed_km_per_s": 2.5, "lifetime_ps": 27, "percent_of_heat": 2.7}, {"branch": 2, "at": "q = (0, 0, 1/9)", "equivalent_wavevectors": 2, "frequency_cm-1": 21, "speed_km_per_s": 3.0, "lifetime_ps": 40, "percent_of_heat": 2.7}, {"branch": 3, "at": "q = (1/7, 0, −1/9)", "equivalent_wavevectors": 2, "frequency_cm-1": 40, "speed_km_per_s": 5.3, "lifetime_ps": 11, "percent_of_heat": 2.5}, {"branch": 3, "at": "q = (0, 0, 1/9)", "equivalent_wavevectors": 2, "frequency_cm-1": 39, "speed_km_per_s": 5.6, "lifetime_ps": 8.6, "percent_of_heat": 2.0}, {"branch": 5, "at": "q = (1/7, 1/3, −1/9)", "equivalent_wavevectors": 4, "frequency_cm-1": 55, "speed_km_per_s": 4.4, "lifetime_ps": 5.9, "percent_of_heat": 1.7}], "heat_capacity_weighted_anharmonic_linewidth_percent_of_frequency": 3.2, "that_linewidth_without_four_phonon_scattering_percent": 2.0, "cubic_forces_at_classical_thermal_displacements_percent_of_harmonic": 18, "four_phonon_percent_of_heat_carrying_phonons_scattering": 18, "tunnelling_percent_of_conductivity": 13}, "ground_state": {"method": "r²SCAN", "program": "dft", "energy_above_hull_meV_per_atom": 0, "magnetic_order": "none"}, "notes_on_the_results": {"notes": ["The direction of the lowest principal value lies 1° from the normal to b and c.", "The conductivity would be 24% higher without four-phonon scattering, and 1% lower in the relaxation-time approximation.", "Our own correction for the longest sound waves, which phono3py's mesh samples poorly, gives 14% of the conductivity.", "The grains' walls are taken to scatter every phonon. The conductivity in grains includes 0.29 W/(m K) of tunnelling, which was calculated again with the walls' scattering added to the modes' widths. The values by axis within one grain include tunnelling.", "Tunnelling isn't calculated again for the mean values without four-phonon scattering and with one isotope of each element, but is held at 0.29 W/(m K).", "By the fitted force constants, the lowest optical mode at Γ is 53 cm⁻¹, with 40% of its kinetic energy on Ti, 26% on S (13% on S1 and 12% on S2), 23% on O and 11% on Na; and the lowest mode of the waves that double the cell, at q = (0, 1/2, 0), is 29 cm⁻¹, with 36% of its kinetic energy on S (19% on S1 and 18% on S2), 28% on Ti, 26% on Na (13% on Na1 and 12% on Na2) and 10% on O. Under 40 cm⁻¹ the fit can be off by tens of cm⁻¹, and can hide a weak instability. A mode can be low because its atoms are heavy, so these shares needn't show which atom is held most loosely.", "A separate calculation of its harmonic spectrum, by frozen waves, found no imaginary mode at its own wavevectors."]}, "run_times": {"this_property": ["Drawing of randomly displaced supercells: 2 s on 4 vCPUs (AMD EPYC).", "r²SCAN single point, 70 runs: from 5 s (120 atoms, 1 k-point) to 48 s (120 atoms, 6 k-points) on 16 vCPUs, summing to 18 min.", "r²SCAN single point, 4 runs (72 atoms, 2 k-points): 22 to 30 s each on 4 vCPUs (Intel Xeon), summing to 1.8 min.", "r²SCAN DFPT permittivity and Born charges with their ground state (24 atoms, 40 k-points, further k-points of its own for the field's response): 25 s on 16 vCPUs (Intel Xeon).", "phono3py and FourPhonon, phonon Boltzmann transport with three-phonon scattering and randomly sampled four-phonon processes, after a fit of force constants to given forces (24 atoms, 189 three-phonon q-points): 6.6 min on 16 vCPUs (AMD EPYC).", "Together these used 6.8 vCPU-hours."]}}